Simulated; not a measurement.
{"formula": "Y2Rh4Ga3", "space_group": "Cmce", "property": "plasma frequency and Fermi velocity", "method": {"name": "r²SCAN", "program": "The DFT code and BoltzTraP2 26.3.1", "known_error": "In our tests on 28 metals, its plasma frequencies missed the measured ones by 13% in the median and were mostly too high, most of all in the magnets Fe and FeSn, at 1.7 and 2.6 times the measured."}, "notes": ["BoltzTraP2 interpolated the bands from 840 irreducible k-points. The sums over the Fermi surface are at 300 K, without spin–orbit coupling. The plasma frequency is Drude's, unscreened. All electrons are taken to have one mean free path λ, which isn't calculated. Correlations that make electrons heavier are left out."], "values": {"plasma_frequency_eV": 2.54, "rms_fermi_velocity_1e5_m_per_s": 3.65, "resistivity_times_mean_free_path_1e-16_ohm_m2": 29.2, "lowest_plasma_frequency_eV": 1.84, "highest_plasma_frequency_eV": 3.3, "resistivity_times_mean_free_path_along_best_axis_1e-16_ohm_m2": 18.3, "resistivity_times_mean_free_path_along_worst_axis_1e-16_ohm_m2": 52.1}, "structure": {"cell": {"a": 5.591, "b": 14.865, "c": 7.346}, "sites": [["Y", "8f", 0, 0.1083, 0.4178], ["Rh", "8e", 0.25, 0.4385, 0.25], ["Rh", "8f", 0, 0.1794, 0.0213], ["Ga", "4a", 0, 0, 0], ["Ga", "8e", 0.25, 0.2718, 0.25]], "relaxed_in": "r²SCAN", "starting_structure": "a calculated one from the Open Quantum Materials Database"}, "ground_state": {"method": "r²SCAN", "program": "dft", "energy_above_hull_meV_per_atom": 0, "magnetic_order": "none"}, "notes_on_the_results": {"notes": ["The plasma frequency is 3.30 eV along c, 2.27 along b and 1.84 along a, with a root mean square of 2.54. On their own k-mesh, these sums have 0.31 states per eV and atom at the Fermi level.", "The resistivity times λ is 18.3 × 10⁻¹⁶ Ω m² along c, 34.7 along b and 52.1 along a, with a harmonic mean of 29.2."]}, "run_times": {"this_property": ["r²SCAN single point with band energies, 7 runs (18 atoms, 160 k-points): from 20 s (bands at 136 k-points) to 92 s (bands at 320 k-points) on 16 vCPUs, summing to 5.2 min.", "BoltzTraP2, band interpolation and Boltzmann transport, 4 runs (18 atoms): from 3 s (7 bands, 60 irreducible k-points) to 5 s (8 bands, 840 irreducible k-points) on 4 vCPUs (Intel Xeon), summing to 14 s.", "Together these used 85 vCPU-minutes."]}}